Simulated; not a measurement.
{"formula": "Sn4AsSeS2", "space_group": "P2/m", "property": "optical response and colour of a metal", "method": {"name": "r²SCAN+rVV10", "program": "dft", "known_error": "In our tests on 21 metals, its reflectance near 633 nm missed the measured one by 4 percentage points in the median, but by 19 to 28 in copper, TiN and AuAl₂, and in an earlier test by 38 in VN."}, "notes": ["The spectrum is that of independent particles, without local fields or spin–orbit coupling. The free electrons' damping isn't calculated, but taken as 0.1 eV. The transitions between bands are smeared by 0.1 eV, and their lifetimes, which would smooth peaks and dips, are left out.", "A reflectance is a flat surface's at normal incidence, and the colour is that of its mirror reflection in daylight. They and ε are means over polarisations. The film is free-standing and has that mean ε, and the sunlight is AM1.5G. The sphere is far smaller than the wavelength, and a value for a range is a mean over photon energy.", "The lowest plasmon is taken as the first energy at which ε₁ rises through zero with an ε₂ under 2, or under 5 if that zero is sharp. The strongest peak of energy loss can lie far higher. Over 8 eV ε₁ often grazes zero, so the plasmon can be many eV wide, and another zero could have counted. Its energy hasn't been tested against measurement."], "structure": {"cell": {"a": 7.087, "b": 4.097, "c": 7.141, "beta": 109.63}, "sites": [["Sn", "2m", 0.2554, 0, 0.7579], ["Sn", "2n", 0.2495, 0.5, 0.2434], ["As", "1a", 0, 0, 0], ["Se", "1f", 0, 0.5, 0.5], ["S", "1e", 0.5, 0.5, 0], ["S", "1g", 0.5, 0, 0.5]], "relaxed_in": "r²SCAN+rVV10", "starting_structure": "a calculated one from the Alexandria database"}, "values": {"unscreened_plasma_energy_of_free_electrons_eV": 4.34, "least_unscreened_plasma_energy_over_polarisations_eV": 3.98, "polarisation_of_plasmon_and_onset": "in the direction in which the crystal conducts best", "lowest_plasmon_eV": 16.05, "interband_onset_eV": null, "reflectance_percent": {"450 nm": 63, "550 nm": 64, "633 nm": 62, "650 nm": 61}, "permittivity_at_633_nm": {"ε1": 16, "ε2": 43}, "interband_ε2": {"0.5 eV": 22, "0.75 eV": 6.5, "1 eV": 5.9, "1.25 eV": 7.8, "1.5 eV": 18, "2 eV": 43, "3 eV": 20, "5 eV": 5.1}, "colour_CIELAB": {"L*": 84, "a*": -2, "b*": 0, "C*": 2}, "sunlight_absorbed_by_an_opaque_piece_percent": 43, "daylight_through_a_10_nm_film_percent": 10, "width_of_hyperbolic_range_eV": 0.0, "absorption_of_a_small_sphere_in_water_um2_per_um3": {"400 to 700 nm": 8.6, "700 to 1350 nm": 3.0}, "mean_interband_ε2_from_800_to_2500_nm": 9.7}, "ground_state": {"method": "r²SCAN+rVV10", "program": "dft", "energy_above_hull_meV_per_atom": 90, "magnetic_order": "none"}, "notes_on_the_results": {"notes": ["The free electrons' plasma energy is 4.34 eV (4.5 along b, 4.5 at 54° from c and 4.0 at 35° from a). The plasmon is given for light polarised in the direction in which the crystal conducts best. That polarisation's ε₁ first rises through zero at 0.92 eV, but with an ε₂ of 9.8 that is too damped to count as a plasmon. The lowest zero that is sharp, or has little loss, is the plasmon at 16.05 eV.", "Up to 8 eV, the mean ε₂ of the transitions between bands has local peaks of 42 at 2.0 eV and 4.4 at 7.6 eV. For light polarised in the direction in which the crystal conducts best, the ε₂ of the transitions between bands is already over 1 at 0.3 eV, the lowest energy that is looked at, so no onset is given. A clear window, in which it stays under 1 just above the plasmon, is looked for only where the plasmon lies under 5 eV.", "Between 0.5 and 5 eV, a small sphere of it in water absorbs with its most prominent peak at 0.86 eV, where its cross-section for each volume is 11 μm² per μm³ and ε is −1.5 + 5.7i for the polarisation that absorbs most. By 5 eV that cross-section has risen further, to 94. The sphere's plasmon needs ε₁ near −3.5 and a small ε₂."]}, "run_times": {"this_property": ["r²SCAN+rVV10 single point with independent-particle optics (8 atoms, 324 k-points, 105 bands, k·p interpolation between the k-points): 33 s on 16 vCPUs (AMD EPYC)."]}}